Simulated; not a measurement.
{"formula": "Ti2MnIr2AuGa2", "space_group": "Pmm2", "property": "electric field gradients and quadrupole couplings", "method": {"name": "r²SCAN", "program": "dft", "known_error": "These runs use the DFT code's usual PAW data, as the ground state did."}, "notes": ["The gradients are for atoms at rest. Vzz is the tensor's principal value of largest size. A coupling is the size of eQVzz/h, for the isotope's tabulated quadrupole moment Q (Stone, IAEA, INDC(NDS)-0833, 2021). A site's number counts its element's sites in the structure's order.", "Spin–orbit coupling is left out, which can move the gradients at and beside Ir and Au. In our tests it moved some heavy elements' by next to nothing, and Bi's in Bi₂Se₃ by over half.", "The gradients are those of the magnetic state, whose order, uneven filling of the orbitals or slight distortion can give a site a gradient or an asymmetry that the structure's symmetry forbids. Where it makes a site's atoms differ, the largest is given. An NQR line leaves out the hyperfine field of that order, which would split it.", "The remaining notes are on the crystal's structure and ground state.", "r²SCAN can give a metal moments that are too large, or that the real one lacks, and can choose the wrong order."], "caution": "Some of these results are doubtful; see the notes after them.", "structure": {"cell": {"a": 3.867, "b": 4.108, "c": 7.446}, "sites": [["Ti", "1a", 0, 0, 0], ["Ti", "1d", 0.5, 0.5, 0.492], ["Mn", "1b", 0, 0.5, 0.2498], ["Ir", "1b", 0, 0.5, 0.7698], ["Ir", "1c", 0.5, 0, 0.2302], ["Au", "1c", 0.5, 0, 0.7313], ["Ga", "1a", 0, 0, 0.4746], ["Ga", "1d", 0.5, 0.5, 0.0088]], "relaxed_in": "r²SCAN", "starting_structure": "a calculated one from the Open Quantum Materials Database"}, "values": {"sites": {"Ti1": {"Vzz_1e21_V_per_m2": -0.81, "asymmetry": 0.01, "isotope": "49Ti", "quadrupole_coupling_size_MHz": 4.84, "highest_NQR_line_MHz": 1.04}, "Ti2": {"Vzz_1e21_V_per_m2": 0.7, "asymmetry": 0.33, "isotope": "49Ti", "quadrupole_coupling_size_MHz": 4.19, "highest_NQR_line_MHz": 0.888}, "Mn": {"Vzz_1e21_V_per_m2": 0.87, "asymmetry": 0.05, "isotope": "55Mn", "quadrupole_coupling_size_MHz": 6.97, "highest_NQR_line_MHz": 2.09}, "Ir1": {"Vzz_1e21_V_per_m2": 3.67, "asymmetry": 0.31, "isotope": "191Ir", "quadrupole_coupling_size_MHz": 72.4, "highest_NQR_line_MHz": 36.8}, "Ir2": {"Vzz_1e21_V_per_m2": -4.52, "asymmetry": 0.82, "isotope": "191Ir", "quadrupole_coupling_size_MHz": 89.1, "highest_NQR_line_MHz": 49.3}, "Au": {"Vzz_1e21_V_per_m2": 14.6, "asymmetry": 0.22, "Vzz_axis": "along c", "isotope": "197Au", "quadrupole_coupling_size_MHz": 193, "highest_NQR_line_MHz": 97.3}, "Ga1": {"Vzz_1e21_V_per_m2": 4.9, "asymmetry": 0.14, "isotope": "69Ga", "quadrupole_coupling_size_MHz": 20.3, "highest_NQR_line_MHz": 10.2}, "Ga2": {"Vzz_1e21_V_per_m2": 2.97, "asymmetry": 0.98, "isotope": "69Ga", "quadrupole_coupling_size_MHz": 12.3, "highest_NQR_line_MHz": 7.06}}}, "ground_state": {"method": "r²SCAN", "program": "dft", "energy_above_hull_meV_per_atom": 150, "magnetic_order": "antiferromagnetic"}, "notes_on_the_results": {"notes": ["By Löwdin's projections in the DFT code, Au's d orbitals hold 9.52 electrons, and dxy + dx²−y² − (dxz + dyz)/2 − dz² is −0.03, with z along the axis of Vzz. These counts move charge from anions to cations, so they compare only between sites with like neighbours, and to about 0.03 electron. A positive imbalance makes Vzz more positive, but uneven p orbitals, which aren't counted, often outweigh it.", "The gradient at Au is less sure than the known error says. Those of linear gold(I) were 11 to 38% too small, and those of square-planar gold(III) up to 1.9 mm/s off, most of all where the measured one is near zero.", "The gradient at Ir1 and Ir2 is less sure than the known error says.", "At Ti1, Ti2, Mn, Ir1, Ir2, Ga1 and Ga2, a coarser mesh of k-points may change the gradient by up to a quarter, or by 0.04 × 10²¹ V/m² where it is small.", "Where the asymmetry is near 1, Vzz's sign and axis say little.", "The remaining notes are on the crystal's structure and ground state.", "The crystal's relaxation began in space group P-4m2 with 8 atoms in the primitive cell, and didn't keep that symmetry."]}, "run_times": {"this_property": ["r²SCAN single point with electric field gradients (16 atoms, 864 k-points, spin-polarised): 4.5 min on 16 vCPUs (Intel Xeon).", "r²SCAN single point with electric field gradients on a coarser k-mesh as a check (16 atoms, 396 k-points, spin-polarised): 2.9 min on 16 vCPUs (Intel Xeon).", "r²SCAN single point (16 atoms, 396 k-points, spin-polarised): 93 s on 16 vCPUs (AMD EPYC).", "Together these used 2.4 vCPU-hours."]}}